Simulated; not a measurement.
{"series": "The ions of HfF2X, in the gas", "what_changes": "the ligand X", "about": "These values are gathered from the members' own records, and the series may have further members that aren't given here. A pair of members is compared in the methods that have both. The methods disagree on it if two put it in opposite orders, each by more than any stated margin, and it's otherwise too close to tell if one is within that margin. Signs are counted likewise. A percentage is null where the mean size is within the margin. Agreement between methods doesn't show that they're right.", "quantities": [{"quantity": "the vertical ionisation energy, in eV", "methods_and_checks": ["Single points in PySCF, in a triple-zeta basis with diffuse functions (quadruple zeta for CCSD(T)), on ωB97X-D3(BJ) structures, with a shared spin–orbit shift and, unless the value is vertical, zero-point energy. A member may never have been made. The check that follows covers only the members that are marked as within it. On 24 measured vertical ionisation energies of transition metals' compounds (d⁰ and d¹⁰ halides and oxides, metallocenes and two carbonyls), ωB97M-V is off by a mean of 0.22 eV (2.3%), which passes the limit of 5% that was set beforehand, as do its trends."], "members": [{"member": "HfCpF2 (X = Cp)", "ωB97M-V": 6.81, "PBE0-D3(BJ)": 6.88, "r²SCAN-D4": 6.97, "B2GP-PLYP-D3(BJ)": 6.83, "CCSD(T)": 6.85}, {"member": "HfHF2 (X = H)", "ωB97M-V": 8.11, "PBE0-D3(BJ)": 8.22, "r²SCAN-D4": 8.3, "B2GP-PLYP-D3(BJ)": 8.15, "CCSD(T)": 8.1}, {"member": "HfMeF2 (X = Me)", "ωB97M-V": 7.68, "PBE0-D3(BJ)": 7.77, "r²SCAN-D4": 7.83, "B2GP-PLYP-D3(BJ)": 7.72, "CCSD(T)": 7.7}, {"member": "HfF3 (X = F)", "ωB97M-V": 8.34, "PBE0-D3(BJ)": 8.46, "r²SCAN-D4": 8.49, "B2GP-PLYP-D3(BJ)": 8.38, "CCSD(T)": 8.32}, {"member": "HfF2Cl (X = Cl)", "ωB97M-V": 8.23, "PBE0-D3(BJ)": 8.32, "r²SCAN-D4": 8.36, "B2GP-PLYP-D3(BJ)": 8.25, "CCSD(T)": 8.22}, {"member": "HfF2(NH2) (X = NH2, amido)", "ωB97M-V": 7.39, "PBE0-D3(BJ)": 7.48, "r²SCAN-D4": 7.52, "B2GP-PLYP-D3(BJ)": 7.41, "CCSD(T)": 7.38}, {"member": "HfF2(NMe2) (X = NMe2, dimethylamido)", "ωB97M-V": 7.04, "PBE0-D3(BJ)": 7.1, "r²SCAN-D4": 7.14, "B2GP-PLYP-D3(BJ)": 7.02, "CCSD(T)": 7.01}, {"member": "HfF2(OH) (X = OH, hydroxo)", "ωB97M-V": 7.71, "PBE0-D3(BJ)": 7.82, "r²SCAN-D4": 7.87, "B2GP-PLYP-D3(BJ)": 7.75, "CCSD(T)": 7.71}], "agreement": {"margin": 0.05, "all methods": {"on_each_member's_sign": {"agree": 8, "disagree": 0}, "on_each_pair's_order": {"agree": 27, "disagree": 0, "too_close_to_tell": 1}}, "PBE0-D3(BJ) against ωB97M-V": {"on_each_member's_sign": {"agree": 8, "disagree": 0}, "on_each_pair's_order": {"agree": 27, "disagree": 0, "too_close_to_tell": 1}, "mean_difference": 0.0925, "mean_absolute_difference_as_percent_of_the_mean_size": 1.2, "mean_absolute_difference_in_changes_between_members_as_percent_of_their_mean_size": 3.6}, "r²SCAN-D4 against ωB97M-V": {"on_each_member's_sign": {"agree": 8, "disagree": 0}, "on_each_pair's_order": {"agree": 27, "disagree": 0, "too_close_to_tell": 1}, "mean_difference": 0.146, "mean_absolute_difference_as_percent_of_the_mean_size": 1.9, "mean_absolute_difference_in_changes_between_members_as_percent_of_their_mean_size": 4.6}, "B2GP-PLYP-D3(BJ) against ωB97M-V": {"on_each_member's_sign": {"agree": 8, "disagree": 0}, "on_each_pair's_order": {"agree": 27, "disagree": 0, "too_close_to_tell": 1}, "mean_difference": 0.025, "mean_absolute_difference_as_percent_of_the_mean_size": 0.4, "mean_absolute_difference_in_changes_between_members_as_percent_of_their_mean_size": 3.2}, "CCSD(T) against ωB97M-V": {"on_each_member's_sign": {"agree": 8, "disagree": 0}, "on_each_pair's_order": {"agree": 27, "disagree": 0, "too_close_to_tell": 1}, "mean_difference": -0.0025, "mean_absolute_difference_as_percent_of_the_mean_size": 0.2, "mean_absolute_difference_in_changes_between_members_as_percent_of_their_mean_size": 3.8}}}, {"quantity": "the adiabatic ionisation energy, in eV", "methods_and_checks": ["Single points in PySCF, in a triple-zeta basis with diffuse functions (quadruple zeta for CCSD(T)), on ωB97X-D3(BJ) structures, with a shared spin–orbit shift and, unless the value is vertical, zero-point energy. A member may never have been made. Each ion has the lowest form that any start reached. Other isomers weren't searched for, and may lie lower. The check that follows covers only the members that are marked as within it. On 23 measured adiabatic ionisation energies of transition metals' compounds (small oxides, carbonyls, Cp compounds and three monofluorides), ωB97M-V is off by a mean of 0.22 eV (2.9%), which passes the limit of 5% that was set beforehand, as do its trends."], "members": [{"member": "HfCpF2 (X = Cp)", "ωB97M-V": 6.69, "PBE0-D3(BJ)": 6.74, "r²SCAN-D4": 6.82, "B2GP-PLYP-D3(BJ)": 6.73, "CCSD(T)": 6.76}, {"member": "HfHF2 (X = H)", "ωB97M-V": 7.66, "PBE0-D3(BJ)": 7.7, "r²SCAN-D4": 7.72, "B2GP-PLYP-D3(BJ)": 7.69, "CCSD(T)": 7.68}, {"member": "HfMeF2 (X = Me)", "ωB97M-V": 7.26, "PBE0-D3(BJ)": 7.28, "r²SCAN-D4": 7.28, "B2GP-PLYP-D3(BJ)": 7.3, "CCSD(T)": 7.32}, {"member": "HfF3 (X = F)", "ωB97M-V": 7.99, "PBE0-D3(BJ)": 8.05, "r²SCAN-D4": 8.05, "B2GP-PLYP-D3(BJ)": 8.05, "CCSD(T)": 8.03}, {"member": "HfF2Cl (X = Cl)", "ωB97M-V": 7.93, "PBE0-D3(BJ)": 7.95, "r²SCAN-D4": 7.96, "B2GP-PLYP-D3(BJ)": 7.96, "CCSD(T)": 7.96}, {"member": "HfF2(NH2) (X = NH2, amido)", "ωB97M-V": 7.14, "PBE0-D3(BJ)": 7.19, "r²SCAN-D4": 7.21, "B2GP-PLYP-D3(BJ)": 7.18, "CCSD(T)": 7.19}, {"member": "HfF2(NMe2) (X = NMe2, dimethylamido)", "ωB97M-V": 6.81, "PBE0-D3(BJ)": 6.84, "r²SCAN-D4": 6.87, "B2GP-PLYP-D3(BJ)": 6.81, "CCSD(T)": 6.83}, {"member": "HfF2(OH) (X = OH, hydroxo)", "ωB97M-V": 7.4, "PBE0-D3(BJ)": 7.45, "r²SCAN-D4": 7.46, "B2GP-PLYP-D3(BJ)": 7.46, "CCSD(T)": 7.45}], "agreement": {"margin": 0.05, "all methods": {"on_each_member's_sign": {"agree": 8, "disagree": 0}, "on_each_pair's_order": {"agree": 27, "disagree": 0, "too_close_to_tell": 1}}, "PBE0-D3(BJ) against ωB97M-V": {"on_each_member's_sign": {"agree": 8, "disagree": 0}, "on_each_pair's_order": {"agree": 28, "disagree": 0}, "mean_difference": 0.04, "mean_absolute_difference_as_percent_of_the_mean_size": 0.5, "mean_absolute_difference_in_changes_between_members_as_percent_of_their_mean_size": 3.0}, "r²SCAN-D4 against ωB97M-V": {"on_each_member's_sign": {"agree": 8, "disagree": 0}, "on_each_pair's_order": {"agree": 27, "disagree": 0, "too_close_to_tell": 1}, "mean_difference": 0.0613, "mean_absolute_difference_as_percent_of_the_mean_size": 0.8, "mean_absolute_difference_in_changes_between_members_as_percent_of_their_mean_size": 5.9}, "B2GP-PLYP-D3(BJ) against ωB97M-V": {"on_each_member's_sign": {"agree": 8, "disagree": 0}, "on_each_pair's_order": {"agree": 28, "disagree": 0}, "mean_difference": 0.0375, "mean_absolute_difference_as_percent_of_the_mean_size": 0.5, "mean_absolute_difference_in_changes_between_members_as_percent_of_their_mean_size": 3.7}, "CCSD(T) against ωB97M-V": {"on_each_member's_sign": {"agree": 8, "disagree": 0}, "on_each_pair's_order": {"agree": 28, "disagree": 0}, "mean_difference": 0.0425, "mean_absolute_difference_as_percent_of_the_mean_size": 0.6, "mean_absolute_difference_in_changes_between_members_as_percent_of_their_mean_size": 3.8}}}, {"quantity": "the adiabatic electron affinity, in eV", "methods_and_checks": ["Single points in PySCF, in a triple-zeta basis with diffuse functions (quadruple zeta for CCSD(T)), on ωB97X-D3(BJ) structures, with a shared spin–orbit shift and, unless the value is vertical, zero-point energy. A member may never have been made. Each ion has the lowest form that any start reached. Other isomers weren't searched for, and may lie lower. The check that follows covers only the members that are marked as within it. On 36 measured adiabatic electron affinities of transition metals' compounds (mostly oxides and carbonyls, with only two halides), ωB97M-V is off by a mean of 0.20 eV (9.8%), which passes the limit of 12% that was set beforehand, as do its trends."], "members": [{"member": "HfCpF2 (X = Cp)", "ωB97M-V": 0.47, "PBE0-D3(BJ)": 0.43, "r²SCAN-D4": 0.4, "B2GP-PLYP-D3(BJ)": 0.55, "CCSD(T)": 0.62}, {"member": "HfHF2 (X = H)", "ωB97M-V": 0.86, "PBE0-D3(BJ)": 0.79, "r²SCAN-D4": 0.73, "B2GP-PLYP-D3(BJ)": 0.88, "CCSD(T)": 1.0}, {"member": "HfMeF2 (X = Me)", "ωB97M-V": 0.9, "PBE0-D3(BJ)": 0.82, "r²SCAN-D4": 0.74, "B2GP-PLYP-D3(BJ)": 0.93, "CCSD(T)": 1.05}, {"member": "HfF3 (X = F)", "ωB97M-V": 1.24, "PBE0-D3(BJ)": 1.12, "r²SCAN-D4": 1.02, "B2GP-PLYP-D3(BJ)": 1.23, "CCSD(T)": 1.33}, {"member": "HfF2Cl (X = Cl)", "ωB97M-V": 1.29, "PBE0-D3(BJ)": 1.17, "r²SCAN-D4": 1.06, "B2GP-PLYP-D3(BJ)": 1.28, "CCSD(T)": 1.38}, {"member": "HfF2(NH2) (X = NH2, amido)", "ωB97M-V": 0.79, "PBE0-D3(BJ)": 0.68, "r²SCAN-D4": 0.59, "B2GP-PLYP-D3(BJ)": 0.82, "CCSD(T)": 0.93}, {"member": "HfF2(NMe2) (X = NMe2, dimethylamido)", "ωB97M-V": 0.73, "PBE0-D3(BJ)": 0.64, "r²SCAN-D4": 0.56, "B2GP-PLYP-D3(BJ)": 0.74, "CCSD(T)": 0.86}, {"member": "HfF2(OH) (X = OH, hydroxo)", "ωB97M-V": 0.94, "PBE0-D3(BJ)": 0.86, "r²SCAN-D4": 0.77, "B2GP-PLYP-D3(BJ)": 0.95, "CCSD(T)": 1.04}], "agreement": {"margin": 0.05, "all methods": {"on_each_member's_sign": {"agree": 8, "disagree": 0}, "on_each_pair's_order": {"agree": 23, "disagree": 0, "too_close_to_tell": 5}}, "PBE0-D3(BJ) against ωB97M-V": {"on_each_member's_sign": {"agree": 8, "disagree": 0}, "on_each_pair's_order": {"agree": 24, "disagree": 0, "too_close_to_tell": 4}, "mean_difference": -0.0887, "mean_absolute_difference_as_percent_of_the_mean_size": 9.8, "mean_absolute_difference_in_changes_between_members_as_percent_of_their_mean_size": 10.4}, "r²SCAN-D4 against ωB97M-V": {"on_each_member's_sign": {"agree": 8, "disagree": 0}, "on_each_pair's_order": {"agree": 23, "disagree": 0, "too_close_to_tell": 5}, "mean_difference": -0.169, "mean_absolute_difference_as_percent_of_the_mean_size": 18.7, "mean_absolute_difference_in_changes_between_members_as_percent_of_their_mean_size": 19.2}, "B2GP-PLYP-D3(BJ) against ωB97M-V": {"on_each_member's_sign": {"agree": 8, "disagree": 0}, "on_each_pair's_order": {"agree": 25, "disagree": 0, "too_close_to_tell": 3}, "mean_difference": 0.02, "mean_absolute_difference_as_percent_of_the_mean_size": 2.8, "mean_absolute_difference_in_changes_between_members_as_percent_of_their_mean_size": 10.3}, "CCSD(T) against ωB97M-V": {"on_each_member's_sign": {"agree": 8, "disagree": 0}, "on_each_pair's_order": {"agree": 24, "disagree": 0, "too_close_to_tell": 4}, "mean_difference": 0.124, "mean_absolute_difference_as_percent_of_the_mean_size": 13.7, "mean_absolute_difference_in_changes_between_members_as_percent_of_their_mean_size": 9.7}}}, {"quantity": "the peak of the total cross section for ionisation by electrons, in Å²", "methods_and_checks": ["The binary-encounter-Bethe (BEB) model, on PySCF's Hartree–Fock orbitals with its threshold moved to DFT's ionisation energy, or on G₀W₀'s levels from ωB97X-D3(BJ). Both have core potentials beyond Ne. On 1 measured peak cross section of a transition metal's compound, BEB on Hartree–Fock's levels is off by 0.30 Å² (2.0%), but that is too few to judge."], "members": [{"member": "HfCpF2 (X = Cp)", "BEB on Hartree–Fock's levels": 15.7, "BEB on G₀W₀'s levels": 18.0}, {"member": "HfHF2 (X = H)", "BEB on Hartree–Fock's levels": 6.28, "BEB on G₀W₀'s levels": 7.26}, {"member": "HfMeF2 (X = Me)", "BEB on Hartree–Fock's levels": 8.77, "BEB on G₀W₀'s levels": 10.1}, {"member": "HfF3 (X = F)", "BEB on Hartree–Fock's levels": 6.42, "BEB on G₀W₀'s levels": 7.66}, {"member": "HfF2Cl (X = Cl)", "BEB on Hartree–Fock's levels": 8.48, "BEB on G₀W₀'s levels": 9.75}, {"member": "HfF2(NH2) (X = NH2, amido)", "BEB on Hartree–Fock's levels": 8.24, "BEB on G₀W₀'s levels": 9.61}, {"member": "HfF2(NMe2) (X = NMe2, dimethylamido)", "BEB on Hartree–Fock's levels": 13.1, "BEB on G₀W₀'s levels": 15.1}, {"member": "HfF2(OH) (X = OH, hydroxo)", "BEB on Hartree–Fock's levels": 7.4, "BEB on G₀W₀'s levels": 8.76}], "agreement": {"BEB on G₀W₀'s levels against BEB on Hartree–Fock's levels": {"on_each_member's_sign": {"agree": 8, "disagree": 0}, "on_each_pair's_order": {"agree": 28, "disagree": 0}, "mean_difference": 1.48, "mean_absolute_difference_as_percent_of_the_mean_size": 15.9, "mean_absolute_difference_in_changes_between_members_as_percent_of_their_mean_size": 12.9}}}, {"quantity": "the mean static electronic polarisability, in Å³", "methods_and_checks": ["ωB97M-V without its VV10 term, in PySCF, with all electrons in x2c-TZVPPall and diffuse functions. The polarisability is the electronic part alone, from the dipole in small static fields. The check that follows covers only the members that are marked as within it. On 16 measured polarisabilities (of hydrides, halides, three metallocenes and OsO4), ωB97M-V is off by a mean of 0.31 Å³ (3.6%), which passes the limit of 6% that was set beforehand, as do its trends."], "members": [{"member": "HfCpF2 (X = Cp)", "ωB97M-V": 13.7}, {"member": "HfHF2 (X = H)", "ωB97M-V": 7.4}, {"member": "HfMeF2 (X = Me)", "ωB97M-V": 9.2}, {"member": "HfF3 (X = F)", "ωB97M-V": 6.78}, {"member": "HfF2Cl (X = Cl)", "ωB97M-V": 8.61}, {"member": "HfF2(NH2) (X = NH2, amido)", "ωB97M-V": 8.63}, {"member": "HfF2(NMe2) (X = NMe2, dimethylamido)", "ωB97M-V": 12.5}, {"member": "HfF2(OH) (X = OH, hydroxo)", "ωB97M-V": 7.67}]}]}